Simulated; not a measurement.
{"series": "On α-AlF₃(11-20), one Al atom takes one acac after another", "what_changes": "their number", "about": "These values are gathered from the members' own records, and the series may have further members that aren't given here. A pair of members is compared in the methods that have both. The methods disagree on it if two put it in opposite orders, each by more than any stated margin, and it's otherwise too close to tell if one is within that margin. Signs are counted likewise. A percentage is null where the mean size is within the margin. Agreement between methods doesn't show that they're right.", "quantities": [{"quantity": "the energy to take up the last ligand from its acid, in eV", "methods_and_checks": ["A model of a step in thermal atomic layer etching. Materials and reagents are varied systematically, so this pair needn't be a known or workable etch. Each value is the energy of its equation's right side less the left, so a large positive one is a very unfavourable step. What isn't in square brackets is a gas. Each gas is the one written molecule, though some would condense or form dimers, as those of Al and Ga do strongly. Plane-wave PAW DFT, with no zero-point terms. Learned potentials proposed the structures, r²SCAN+rVV10 converged them, and any other method is a single point on those. RPBE has no dispersion term, so can put a state that dispersion binds, as it does a large adsorbed molecule, far too high. This sort missed our check against the temperatures at which chlorosilanes and TiCl₄ begin to etch fluoride powders, which tests only an order. Over 17 cases, the energy of an atom's whole removal from one flat face in r²SCAN+rVV10 put 28 of 38 like pairs (74%) in the measured order, where the mark was 75% and chance gives 50%. Those cases rest on seven slabs, and no other ligand or sort of surface was tested. With two or more ligands on the atom, one search alone can miss a far lower form. "], "members": [{"member": "1", "note": "[surface] + Hacac → [Al with 1 acac] + HF. acac is acetylacetonate.", "r²SCAN+rVV10": -1.51, "HSE06-D3(BJ)": -1.51, "rev-vdW-DF2": -1.31, "RPBE": -0.62, "ωB97M-V": -1.58}, {"member": "2", "note": "[Al with 1 acac] + Hacac → [Al with 2 acac] + HF. acac is acetylacetonate. By a learned potential, the surface with 2 acac on its Al atom and 2 F fewer is metastable by about 0.9 eV.", "r²SCAN+rVV10": -0.37, "HSE06-D3(BJ)": -0.34, "rev-vdW-DF2": -0.2, "RPBE": 0.87, "ωB97M-V": -0.47}, {"member": "3", "note": "[Al with 2 acac] + Hacac → [Al with 3 acac] + HF. acac is acetylacetonate. By a learned potential, the surface with 3 acac on its Al atom and 3 F fewer is metastable by about 1.5 eV.", "r²SCAN+rVV10": 0.33, "HSE06-D3(BJ)": 0.5, "rev-vdW-DF2": 0.52, "RPBE": 1.99, "ωB97M-V": 0.19}], "agreement": {"margin": 0.03, "all methods but RPBE": {"on_each_member's_sign": {"agree": 3, "disagree": 0}, "on_each_pair's_order": {"agree": 3, "disagree": 0}}, "all methods": {"on_each_member's_sign": {"agree": 2, "disagree": 1}, "on_each_pair's_order": {"agree": 3, "disagree": 0}}, "HSE06-D3(BJ) against r²SCAN+rVV10": {"on_each_member's_sign": {"agree": 3, "disagree": 0}, "on_each_pair's_order": {"agree": 3, "disagree": 0}, "mean_difference": 0.0667, "mean_absolute_difference_as_percent_of_the_mean_size": 9.0, "mean_absolute_difference_in_changes_between_members_as_percent_of_their_mean_size": 9.2}, "rev-vdW-DF2 against r²SCAN+rVV10": {"on_each_member's_sign": {"agree": 3, "disagree": 0}, "on_each_pair's_order": {"agree": 3, "disagree": 0}, "mean_difference": 0.187, "mean_absolute_difference_as_percent_of_the_mean_size": 25.3, "mean_absolute_difference_in_changes_between_members_as_percent_of_their_mean_size": 1.6}, "ωB97M-V against r²SCAN+rVV10": {"on_each_member's_sign": {"agree": 3, "disagree": 0}, "on_each_pair's_order": {"agree": 3, "disagree": 0}, "mean_difference": -0.103, "mean_absolute_difference_as_percent_of_the_mean_size": 14.0, "mean_absolute_difference_in_changes_between_members_as_percent_of_their_mean_size": 3.8}, "RPBE against r²SCAN+rVV10": {"on_each_member's_sign": {"agree": 2, "disagree": 1}, "on_each_pair's_order": {"agree": 3, "disagree": 0}, "mean_difference": 1.26, "mean_absolute_difference_as_percent_of_the_mean_size": 171.5, "mean_absolute_difference_in_changes_between_members_as_percent_of_their_mean_size": 41.8}}}, {"quantity": "the energy for the atom to leave with its ligands, in eV", "methods_and_checks": ["A model of a step in thermal atomic layer etching. Materials and reagents are varied systematically, so this pair needn't be a known or workable etch. Each value is the energy of its equation's right side less the left, so a large positive one is a very unfavourable step. What isn't in square brackets is a gas. Each gas is the one written molecule, though some would condense or form dimers, as those of Al and Ga do strongly. Plane-wave PAW DFT, with no zero-point terms. Learned potentials proposed the structures, r²SCAN+rVV10 converged them, and any other method is a single point on those. RPBE has no dispersion term, so can put a state that dispersion binds, as it does a large adsorbed molecule, far too high. This sort missed our check against the temperatures at which chlorosilanes and TiCl₄ begin to etch fluoride powders, which tests only an order. Over 17 cases, the energy of an atom's whole removal from one flat face in r²SCAN+rVV10 put 28 of 38 like pairs (74%) in the measured order, where the mark was 75% and chance gives 50%. Those cases rest on seven slabs, and no other ligand or sort of surface was tested. With two or more ligands on the atom, one search alone can miss a far lower form. "], "members": [{"member": "1", "note": "[Al with 1 acac] → [vacancy] + AlF₂(acac). In r²SCAN+rVV10 the vacancy can heal by 0.9 eV.", "r²SCAN+rVV10": 4.59, "HSE06-D3(BJ)": 4.23, "rev-vdW-DF2": 3.79, "RPBE": 1.97, "ωB97M-V": 4.42}, {"member": "2", "note": "[Al with 2 acac] → [vacancy] + AlF(acac)₂. By a learned potential, the surface with 2 acac on its Al atom and 2 F fewer is metastable by about 0.9 eV. In r²SCAN+rVV10 the vacancy can heal by 0.9 eV.", "r²SCAN+rVV10": 5.05, "HSE06-D3(BJ)": 4.67, "rev-vdW-DF2": 4.16, "RPBE": 1.47, "ωB97M-V": 4.93}, {"member": "3", "note": "[Al with 3 acac] → [vacancy] + Al(acac)₃. By a learned potential, the surface with 3 acac on its Al atom and 3 F fewer is metastable by about 1.5 eV. In r²SCAN+rVV10 the vacancy can heal by 0.9 eV.", "r²SCAN+rVV10": 4.61, "HSE06-D3(BJ)": 4.09, "rev-vdW-DF2": 3.61, "RPBE": -0.22, "ωB97M-V": 4.58}], "agreement": {"margin": 0.03, "all methods but RPBE": {"on_each_member's_sign": {"agree": 3, "disagree": 0}, "on_each_pair's_order": {"agree": 2, "disagree": 1}}, "all methods": {"on_each_member's_sign": {"agree": 2, "disagree": 1}, "on_each_pair's_order": {"agree": 1, "disagree": 2}}, "HSE06-D3(BJ) against r²SCAN+rVV10": {"on_each_member's_sign": {"agree": 3, "disagree": 0}, "on_each_pair's_order": {"agree": 2, "disagree": 0, "too_close_to_tell": 1}, "mean_difference": -0.42, "mean_absolute_difference_as_percent_of_the_mean_size": 8.8, "mean_absolute_difference_in_changes_between_members_as_percent_of_their_mean_size": 34.8}, "rev-vdW-DF2 against r²SCAN+rVV10": {"on_each_member's_sign": {"agree": 3, "disagree": 0}, "on_each_pair's_order": {"agree": 2, "disagree": 0, "too_close_to_tell": 1}, "mean_difference": -0.897, "mean_absolute_difference_as_percent_of_the_mean_size": 18.9, "mean_absolute_difference_in_changes_between_members_as_percent_of_their_mean_size": 43.5}, "ωB97M-V against r²SCAN+rVV10": {"on_each_member's_sign": {"agree": 3, "disagree": 0}, "on_each_pair's_order": {"agree": 2, "disagree": 0, "too_close_to_tell": 1}, "mean_difference": -0.107, "mean_absolute_difference_as_percent_of_the_mean_size": 2.2, "mean_absolute_difference_in_changes_between_members_as_percent_of_their_mean_size": 30.4}, "RPBE against r²SCAN+rVV10": {"on_each_member's_sign": {"agree": 2, "disagree": 1}, "on_each_pair's_order": {"agree": 1, "disagree": 1, "too_close_to_tell": 1}, "mean_difference": -3.68, "mean_absolute_difference_as_percent_of_the_mean_size": 77.4, "mean_absolute_difference_in_changes_between_members_as_percent_of_their_mean_size": 480.4}}}, {"quantity": "the energy of the whole removal from this site, in eV", "methods_and_checks": ["A model of a step in thermal atomic layer etching. Materials and reagents are varied systematically, so this pair needn't be a known or workable etch. Each value is the energy of its equation's right side less the left, so a large positive one is a very unfavourable step. What isn't in square brackets is a gas. Each gas is the one written molecule, though some would condense or form dimers, as those of Al and Ga do strongly. Plane-wave PAW DFT, with no zero-point terms. Learned potentials proposed the structures, r²SCAN+rVV10 converged them, and any other method is a single point on those. RPBE has no dispersion term, so can put a state that dispersion binds, as it does a large adsorbed molecule, far too high. This sort missed our check against the temperatures at which chlorosilanes and TiCl₄ begin to etch fluoride powders, which tests only an order. Over 17 cases, the energy of an atom's whole removal from one flat face in r²SCAN+rVV10 put 28 of 38 like pairs (74%) in the measured order, where the mark was 75% and chance gives 50%. Those cases rest on seven slabs, and no other ligand or sort of surface was tested. With two or more ligands on the atom, one search alone can miss a far lower form. "], "members": [{"member": "1", "note": "[surface] + Hacac → [vacancy] + AlF₂(acac) + HF. In r²SCAN+rVV10 the vacancy can heal by 0.9 eV.", "r²SCAN+rVV10": 3.09, "HSE06-D3(BJ)": 2.72, "rev-vdW-DF2": 2.48, "RPBE": 1.35, "ωB97M-V": 2.84}, {"member": "2", "note": "[surface] + 2 Hacac → [vacancy] + AlF(acac)₂ + 2 HF. In r²SCAN+rVV10 the vacancy can heal by 0.9 eV.", "r²SCAN+rVV10": 3.17, "HSE06-D3(BJ)": 2.81, "rev-vdW-DF2": 2.66, "RPBE": 1.72, "ωB97M-V": 2.88}, {"member": "3", "note": "[surface] + 3 Hacac → [vacancy] + Al(acac)₃ + 3 HF. In r²SCAN+rVV10 the vacancy can heal by 0.9 eV.", "r²SCAN+rVV10": 3.06, "HSE06-D3(BJ)": 2.74, "rev-vdW-DF2": 2.62, "RPBE": 2.03, "ωB97M-V": 2.72}], "agreement": {"margin": 0.03, "all methods but RPBE": {"on_each_member's_sign": {"agree": 3, "disagree": 0}, "on_each_pair's_order": {"agree": 2, "disagree": 1}}, "all methods": {"on_each_member's_sign": {"agree": 3, "disagree": 0}, "on_each_pair's_order": {"agree": 1, "disagree": 2}}, "HSE06-D3(BJ) against r²SCAN+rVV10": {"on_each_member's_sign": {"agree": 3, "disagree": 0}, "on_each_pair's_order": {"agree": 2, "disagree": 0, "too_close_to_tell": 1}, "mean_difference": -0.35, "mean_absolute_difference_as_percent_of_the_mean_size": 11.3, "mean_absolute_difference_in_changes_between_members_as_percent_of_their_mean_size": 45.5}, "rev-vdW-DF2 against r²SCAN+rVV10": {"on_each_member's_sign": {"agree": 3, "disagree": 0}, "on_each_pair's_order": {"agree": 2, "disagree": 0, "too_close_to_tell": 1}, "mean_difference": -0.52, "mean_absolute_difference_as_percent_of_the_mean_size": 16.7, "mean_absolute_difference_in_changes_between_members_as_percent_of_their_mean_size": 154.5}, "ωB97M-V against r²SCAN+rVV10": {"on_each_member's_sign": {"agree": 3, "disagree": 0}, "on_each_pair's_order": {"agree": 2, "disagree": 0, "too_close_to_tell": 1}, "mean_difference": -0.293, "mean_absolute_difference_as_percent_of_the_mean_size": 9.4, "mean_absolute_difference_in_changes_between_members_as_percent_of_their_mean_size": 81.8}, "RPBE against r²SCAN+rVV10": {"on_each_member's_sign": {"agree": 3, "disagree": 0}, "on_each_pair's_order": {"agree": 1, "disagree": 1, "too_close_to_tell": 1}, "mean_difference": -1.41, "mean_absolute_difference_as_percent_of_the_mean_size": 45.3, "mean_absolute_difference_in_changes_between_members_as_percent_of_their_mean_size": 645.5}}}, {"quantity": "the energy of the whole removal from the bulk crystal, in eV", "methods_and_checks": ["A model of a step in thermal atomic layer etching. Materials and reagents are varied systematically, so this pair needn't be a known or workable etch. Each value is the energy of its equation's right side less the left, so a large positive one is a very unfavourable step. What isn't in square brackets is a gas. Each gas is the one written molecule, though some would condense or form dimers, as those of Al and Ga do strongly. Plane-wave PAW DFT, with no zero-point terms. Learned potentials proposed the structures, r²SCAN+rVV10 converged them, and any other method is a single point on those. RPBE has no dispersion term, so can put a state that dispersion binds, as it does a large adsorbed molecule, far too high. This sort missed our check against the temperatures at which chlorosilanes and TiCl₄ begin to etch fluoride powders, which tests only an order. Over 17 cases, the energy of an atom's whole removal from one flat face in r²SCAN+rVV10 put 28 of 38 like pairs (74%) in the measured order, where the mark was 75% and chance gives 50%. Those cases rest on seven slabs, and no other ligand or sort of surface was tested. With two or more ligands on the atom, one search alone can miss a far lower form. "], "members": [{"member": "1", "note": "[Al's share of the crystal] + Hacac → AlF₂(acac) + HF.", "r²SCAN+rVV10": 2.24, "HSE06-D3(BJ)": 1.94, "rev-vdW-DF2": 1.79, "RPBE": 0.92, "ωB97M-V": 2.04}, {"member": "2", "note": "[Al's share of the crystal] + 2 Hacac → AlF(acac)₂ + 2 HF.", "r²SCAN+rVV10": 2.32, "HSE06-D3(BJ)": 2.04, "rev-vdW-DF2": 1.96, "RPBE": 1.3, "ωB97M-V": 2.07}, {"member": "3", "note": "[Al's share of the crystal] + 3 Hacac → Al(acac)₃ + 3 HF.", "r²SCAN+rVV10": 2.22, "HSE06-D3(BJ)": 1.96, "rev-vdW-DF2": 1.93, "RPBE": 1.61, "ωB97M-V": 1.91}], "agreement": {"margin": 0.03, "all methods but RPBE": {"on_each_member's_sign": {"agree": 3, "disagree": 0}, "on_each_pair's_order": {"agree": 0, "disagree": 1, "too_close_to_tell": 2}}, "all methods": {"on_each_member's_sign": {"agree": 3, "disagree": 0}, "on_each_pair's_order": {"agree": 0, "disagree": 2, "too_close_to_tell": 1}}, "HSE06-D3(BJ) against r²SCAN+rVV10": {"on_each_member's_sign": {"agree": 3, "disagree": 0}, "on_each_pair's_order": {"agree": 2, "disagree": 0, "too_close_to_tell": 1}, "mean_difference": -0.28, "mean_absolute_difference_as_percent_of_the_mean_size": 12.4, "mean_absolute_difference_in_changes_between_members_as_percent_of_their_mean_size": 40.0}, "rev-vdW-DF2 against r²SCAN+rVV10": {"on_each_member's_sign": {"agree": 3, "disagree": 0}, "on_each_pair's_order": {"agree": 1, "disagree": 0, "too_close_to_tell": 2}, "mean_difference": -0.367, "mean_absolute_difference_as_percent_of_the_mean_size": 16.2, "mean_absolute_difference_in_changes_between_members_as_percent_of_their_mean_size": 160.0}, "ωB97M-V against r²SCAN+rVV10": {"on_each_member's_sign": {"agree": 3, "disagree": 0}, "on_each_pair's_order": {"agree": 1, "disagree": 0, "too_close_to_tell": 2}, "mean_difference": -0.253, "mean_absolute_difference_as_percent_of_the_mean_size": 11.2, "mean_absolute_difference_in_changes_between_members_as_percent_of_their_mean_size": 110.0}, "RPBE against r²SCAN+rVV10": {"on_each_member's_sign": {"agree": 3, "disagree": 0}, "on_each_pair's_order": {"agree": 1, "disagree": 1, "too_close_to_tell": 1}, "mean_difference": -0.983, "mean_absolute_difference_as_percent_of_the_mean_size": 43.5, "mean_absolute_difference_in_changes_between_members_as_percent_of_their_mean_size": 710.0}}}, {"quantity": "the energy to take up the last ligand from another reagent, in eV", "methods_and_checks": ["A model of a step in thermal atomic layer etching. Materials and reagents are varied systematically, so this pair needn't be a known or workable etch. Each value is the energy of its equation's right side less the left, so a large positive one is a very unfavourable step. What isn't in square brackets is a gas. Each gas is the one written molecule, though some would condense or form dimers, as those of Al and Ga do strongly. Plane-wave PAW DFT, with no zero-point terms. Learned potentials proposed the structures, r²SCAN+rVV10 converged them, and any other method is a single point on those. RPBE has no dispersion term, so can put a state that dispersion binds, as it does a large adsorbed molecule, far too high. This sort missed our check against the temperatures at which chlorosilanes and TiCl₄ begin to etch fluoride powders, which tests only an order. Over 17 cases, the energy of an atom's whole removal from one flat face in r²SCAN+rVV10 put 28 of 38 like pairs (74%) in the measured order, where the mark was 75% and chance gives 50%. Those cases rest on seven slabs, and no other ligand or sort of surface was tested. With two or more ligands on the atom, one search alone can miss a far lower form. "], "members": [{"member": "1", "note": "[surface] + Sn(acac)₂ → [Al with 1 acac] + SnF(acac).", "r²SCAN+rVV10": -1.74, "HSE06-D3(BJ)": -1.74, "rev-vdW-DF2": -1.57, "RPBE": -1.19, "ωB97M-V": -1.72}, {"member": "2", "note": "[Al with 1 acac] + Sn(acac)₂ → [Al with 2 acac] + SnF(acac). By a learned potential, the surface with 2 acac on its Al atom and 2 F fewer is metastable by about 0.9 eV.", "r²SCAN+rVV10": -0.6, "HSE06-D3(BJ)": -0.57, "rev-vdW-DF2": -0.46, "RPBE": 0.3, "ωB97M-V": -0.62}, {"member": "3", "note": "[Al with 2 acac] + Sn(acac)₂ → [Al with 3 acac] + SnF(acac). By a learned potential, the surface with 3 acac on its Al atom and 3 F fewer is metastable by about 1.5 eV.", "r²SCAN+rVV10": 0.1, "HSE06-D3(BJ)": 0.27, "rev-vdW-DF2": 0.25, "RPBE": 1.43, "ωB97M-V": 0.04}], "agreement": {"margin": 0.03, "all methods but RPBE": {"on_each_member's_sign": {"agree": 3, "disagree": 0}, "on_each_pair's_order": {"agree": 3, "disagree": 0}}, "all methods": {"on_each_member's_sign": {"agree": 2, "disagree": 1}, "on_each_pair's_order": {"agree": 3, "disagree": 0}}, "HSE06-D3(BJ) against r²SCAN+rVV10": {"on_each_member's_sign": {"agree": 3, "disagree": 0}, "on_each_pair's_order": {"agree": 3, "disagree": 0}, "mean_difference": 0.0667, "mean_absolute_difference_as_percent_of_the_mean_size": 8.2, "mean_absolute_difference_in_changes_between_members_as_percent_of_their_mean_size": 9.2}, "rev-vdW-DF2 against r²SCAN+rVV10": {"on_each_member's_sign": {"agree": 3, "disagree": 0}, "on_each_pair's_order": {"agree": 3, "disagree": 0}, "mean_difference": 0.153, "mean_absolute_difference_as_percent_of_the_mean_size": 18.9, "mean_absolute_difference_in_changes_between_members_as_percent_of_their_mean_size": 1.6}, "ωB97M-V against r²SCAN+rVV10": {"on_each_member's_sign": {"agree": 3, "disagree": 0}, "on_each_pair's_order": {"agree": 3, "disagree": 0}, "mean_difference": -0.02, "mean_absolute_difference_as_percent_of_the_mean_size": 4.1, "mean_absolute_difference_in_changes_between_members_as_percent_of_their_mean_size": 4.3}, "RPBE against r²SCAN+rVV10": {"on_each_member's_sign": {"agree": 2, "disagree": 1}, "on_each_pair's_order": {"agree": 3, "disagree": 0}, "mean_difference": 0.927, "mean_absolute_difference_as_percent_of_the_mean_size": 113.9, "mean_absolute_difference_in_changes_between_members_as_percent_of_their_mean_size": 42.4}}}, {"quantity": "the energy of the whole removal from this site by that reagent, in eV", "methods_and_checks": ["A model of a step in thermal atomic layer etching. Materials and reagents are varied systematically, so this pair needn't be a known or workable etch. Each value is the energy of its equation's right side less the left, so a large positive one is a very unfavourable step. What isn't in square brackets is a gas. Each gas is the one written molecule, though some would condense or form dimers, as those of Al and Ga do strongly. Plane-wave PAW DFT, with no zero-point terms. Learned potentials proposed the structures, r²SCAN+rVV10 converged them, and any other method is a single point on those. RPBE has no dispersion term, so can put a state that dispersion binds, as it does a large adsorbed molecule, far too high. This sort missed our check against the temperatures at which chlorosilanes and TiCl₄ begin to etch fluoride powders, which tests only an order. Over 17 cases, the energy of an atom's whole removal from one flat face in r²SCAN+rVV10 put 28 of 38 like pairs (74%) in the measured order, where the mark was 75% and chance gives 50%. Those cases rest on seven slabs, and no other ligand or sort of surface was tested. With two or more ligands on the atom, one search alone can miss a far lower form. "], "members": [{"member": "1", "note": "[surface] + Sn(acac)₂ → [vacancy] + AlF₂(acac) + SnF(acac). In r²SCAN+rVV10 the vacancy can heal by 0.9 eV.", "r²SCAN+rVV10": 2.86, "HSE06-D3(BJ)": 2.49, "rev-vdW-DF2": 2.22, "RPBE": 0.78, "ωB97M-V": 2.7}, {"member": "2", "note": "[surface] + 2 Sn(acac)₂ → [vacancy] + AlF(acac)₂ + 2 SnF(acac). In r²SCAN+rVV10 the vacancy can heal by 0.9 eV.", "r²SCAN+rVV10": 2.71, "HSE06-D3(BJ)": 2.35, "rev-vdW-DF2": 2.13, "RPBE": 0.59, "ωB97M-V": 2.58}, {"member": "3", "note": "[surface] + 3 Sn(acac)₂ → [vacancy] + Al(acac)₃ + 3 SnF(acac). In r²SCAN+rVV10 the vacancy can heal by 0.9 eV.", "r²SCAN+rVV10": 2.38, "HSE06-D3(BJ)": 2.05, "rev-vdW-DF2": 1.83, "RPBE": 0.33, "ωB97M-V": 2.27}], "agreement": {"margin": 0.03, "all methods but RPBE": {"on_each_member's_sign": {"agree": 3, "disagree": 0}, "on_each_pair's_order": {"agree": 3, "disagree": 0}}, "all methods": {"on_each_member's_sign": {"agree": 3, "disagree": 0}, "on_each_pair's_order": {"agree": 3, "disagree": 0}}, "HSE06-D3(BJ) against r²SCAN+rVV10": {"on_each_member's_sign": {"agree": 3, "disagree": 0}, "on_each_pair's_order": {"agree": 3, "disagree": 0}, "mean_difference": -0.353, "mean_absolute_difference_as_percent_of_the_mean_size": 13.3, "mean_absolute_difference_in_changes_between_members_as_percent_of_their_mean_size": 8.3}, "rev-vdW-DF2 against r²SCAN+rVV10": {"on_each_member's_sign": {"agree": 3, "disagree": 0}, "on_each_pair's_order": {"agree": 3, "disagree": 0}, "mean_difference": -0.59, "mean_absolute_difference_as_percent_of_the_mean_size": 22.3, "mean_absolute_difference_in_changes_between_members_as_percent_of_their_mean_size": 18.7}, "ωB97M-V against r²SCAN+rVV10": {"on_each_member's_sign": {"agree": 3, "disagree": 0}, "on_each_pair's_order": {"agree": 3, "disagree": 0}, "mean_difference": -0.133, "mean_absolute_difference_as_percent_of_the_mean_size": 5.0, "mean_absolute_difference_in_changes_between_members_as_percent_of_their_mean_size": 10.4}, "RPBE against r²SCAN+rVV10": {"on_each_member's_sign": {"agree": 3, "disagree": 0}, "on_each_pair's_order": {"agree": 3, "disagree": 0}, "mean_difference": -2.08, "mean_absolute_difference_as_percent_of_the_mean_size": 78.6, "mean_absolute_difference_in_changes_between_members_as_percent_of_their_mean_size": 14.6}}}]}